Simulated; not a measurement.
{"formula": "CsAuCl3", "space_group": "I4/mmm", "property": "the gap and the moments in HISS, a hybrid with two range separations", "method": {"name": "a middle-range hybrid, starting from the crystal as relaxed in r²SCAN+rVV10", "program": "dft", "run_in": "HISS", "in_general": "HISS has exact exchange only at middle range (Lucero et al., 2012). Spin–orbit coupling and zero-point motion are left out. Allowing for those, in our tests it usually beat HSE06 in main-group semiconductors above 1.5 eV (tetrahedral ones mostly within 0.3), copper and silver halides, and wide-gap ionic crystals, though there it stays too narrow. Narrower gaps were too wide, and transition-metal oxides' by up to 3 eV. The DFT code gives the levels and the moments, and our own scripts find the band edges among them.", "caveats": ["The authors of HISS fitted its three parameters partly to the band gaps of a small set of solids, and this crystal may have been among them."]}, "notes": ["The DFT code calculated the crystal as relaxed in r²SCAN+rVV10, with no atom moved, in HISS, which has exact exchange only at middle range, on PBE: at most 36%, where two electrons are 0.8 Å apart, and none where they meet or are far apart."], "structure": {"cell": {"a": 7.342, "c": 10.799}, "sites": [["Cs", "4d", 0, 0.5, 0.25], ["Au", "2a", 0, 0, 0], ["Au", "2b", 0, 0, 0.5], ["Cl", "4e", 0, 0, 0.2143], ["Cl", "8h", 0.2744, 0.2744, 0]], "relaxed_in": "r²SCAN+rVV10", "starting_structure": "a measured one from the Crystallography Open Database"}, "values": {"band_gap_by_HISS_in_eV": 1.25, "excess_of_the_least_direct_gap_over_the_band_gap_by_HISS_in_eV": 0.04}, "notes_on_the_results": {"notes": ["Band gap (HISS): 1.25 eV, indirect, from a point near k = (0.4, 0, 0) to a point near k = (0.5, 0, 0). At their nearest, the two edges' k-points lie 0.09 Å⁻¹ apart. The least direct gap is 1.29 eV, at a point near k = (0.47, 0, 0). r²SCAN+rVV10's own gap is 0.55 eV, and its least direct gap is 0.60 eV. Here k is in the reciprocal axes of the conventional cell."]}, "run_times": {"this_calculation": ["HISS single point with band energies (10 atoms, 75 k-points, bands at 3 k-points): 64 s on 16 vCPUs (AMD EPYC)."]}}